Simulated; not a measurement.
{"formula": "C10H12CuN4O4", "space_group": "P2_1/c", "property": "band gap", "method": {"name": "HSE06, without phonons or spin–orbit coupling", "program": "dft", "known_error": "In our tests on nine magnetic oxides of copper, HSE06's gap was always wider than the measured one, by 1.4 eV on average."}, "notes": ["Whether the gap is direct is judged in the zone of the magnetic cell, which is twice as large as the crystal's primitive cell and folds its bands.", "Excitations within a partly filled d shell can absorb light far below this gap.", "The remaining notes are on the crystal's structure and ground state.", "r²SCAN binds monovalent Cu in oxides too weakly against divalent Cu and the metal, by about 0.1 eV for each Cu atom in our test against measurement. So it makes Cu₂O unstable against CuO and Cu, though the real one is stable.", "r²SCAN+rVV10 can choose the wrong magnetic order, or give one to a crystal that really has none."], "values": {"band_gap_eV": 4.21, "gap_type": "direct", "least_direct_gap_eV": 4.21, "sizes_of_the_largest_moments_within_atomic_spheres_μB": {"Cu": 0.72}}, "structure": {"cell": {"a": 4.716, "b": 13.313, "c": 9.261, "beta": 97.61}, "sites": [["Cu", "2a", 0, 0, 0], ["C", "4e", 0.025, 0.0086, 0.2925], ["C", "4e", 0.0757, 0.5308, 0.0624], ["C", "4e", 0.2541, 0.202, 0.0792], ["C", "4e", 0.4358, 0.7205, 0.5768], ["C", "4e", 0.4509, 0.2302, 0.534], ["O", "4e", 0.1322, 0.5451, 0.3191], ["O", "4e", 0.2443, 0.542, 0.7851], ["N", "4e", 0.2472, 0.1176, 0.0007], ["N", "4e", 0.4369, 0.1305, 0.9059], ["H", "4e", 0.0401, 0.611, 0.0408], ["H", "4e", 0.1151, 0.2092, 0.1622], ["H", "4e", 0.3073, 0.5201, 0.0747], ["H", "4e", 0.2771, 0.7422, 0.6446], ["H", "4e", 0.4886, 0.0739, 0.8394], ["H", "4e", 0.5093, 0.1568, 0.5773]], "relaxed_in": "r²SCAN+rVV10", "starting_structure": "a measured one from the Crystallography Open Database"}, "ground_state": {"method": "r²SCAN+rVV10", "program": "dft", "energy_above_hull_meV_per_atom": 228, "band_gap_eV": 1.89, "magnetic_order": "antiferromagnetic"}, "notes_on_the_results": {"notes": ["The remaining notes are on the crystal's structure and ground state.", "Its volume ends 6% smaller than in the measured structure from which it began. The calculation leaves out thermal and zero-point expansion."]}, "run_times": {"this_property": ["HSE06 single point with band energies (124 atoms, 4 k-points, bands at 6 k-points, spin-polarised): 5.1 min on 32 vCPUs (AMD EPYC)."]}}